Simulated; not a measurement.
{"formula": "BaCuSeF", "space_group": "P4/nmm", "property": "the band gap in LAK, TASK, mTASK or HLE17, semilocal stand-ins for a hybrid", "method": {"name": "a meta-GGA made for gaps, starting from the crystal as relaxed in r²SCAN", "program": "VASP 6.6.1", "settings": {"functional": "TASK"}, "run_in": "TASK", "in_general": "Each meta-GGA is self-consistent on the ground state's structure and magnetic order, without spin–orbit coupling. Against measured gaps, our mean signed errors for s–p semiconductors and for insulators over 4.5 eV were: TASK +0.1 and −0.5 eV, mTASK +0.4 and +0.5, LAK −0.2 and −2.4, HLE17 −0.3 and −1.7, and r²SCAN −0.6 and −2.5. All were low for oxides with empty d shells, and TASK averaged −0.7 in oxides and fluorides. VASP gives the levels, and our own scripts find the band edges. Any check in GPAW calls Libxc through a wrapper of our own for LAK and HLE17, and makes some of its PAW files afresh."}, "values": {"band_gap_in_TASK_in_eV": 2.31, "excess_of_the_least_direct_gap_over_the_band_gap_in_TASK_in_eV": 0}, "structure": {"origin_choice": 2, "cell": {"a": 4.221, "c": 9.17}, "sites": [["Ba", "2c", 0.25, 0.25, 0.3288], ["Cu", "2a", 0.75, 0.25, 0], ["Se", "2c", 0.25, 0.25, 0.8483], ["F", "2b", 0.75, 0.25, 0.5]], "relaxed_in": "r²SCAN", "starting_structure": "a calculated one from the Materials Project"}, "notes_on_the_results": {"notes": ["Band gap in TASK, by VASP, on the structure that r²SCAN gave: 2.31 eV, direct, at Γ.", "Band gap in r²SCAN itself, by our DFT code in the ground state: 1.73 eV, direct, at Γ."]}, "run_times": {"this_calculation": ["VASP, TASK ground state and band-edge search (8 atoms, 64 k-points): 2.9 min on 16 vCPUs (Intel Xeon)."]}}